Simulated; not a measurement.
{"formula": "Cs2MnV2O6Cl2", "space_group": "Cmm2", "property": "orbital make-up of the electronic states", "method": {"name": "r²SCAN+U (U = 1.7 eV on Mn and 1 eV on V), with Löwdin's projections of the states", "program": "our DFT code", "known_error": "In our tests on eleven compounds of Cr to Ni, VASP's U, which acts on other orbitals than our DFT code's, gave the d states 1 to 9 points more of the valence edge, in one made the lowest empty state another band's, and moved the d states' centre up by up to 0.4 eV and the anion's p down by up to 0.6 in the five where those were compared, while another choice of orbitals often changes a share by 10 to 60% of itself."}, "notes": ["Our DFT code projects the states on free atoms' orbitals, made orthogonal by Löwdin's method, and our own script averages over energy, so counts and shares are approximate.", "A shell's centre is the mean energy of the middle 80% of its filled states, over all its element's atoms, and its marks are the means around their 10% and 90% points. Its count includes its share of the bonds, so a formally empty shell has one too.", "What a shell has below the lowest energy that is counted, as in the 2s bands of N, O and F, is left out, so its count can be short.", "Energies are from the valence-band top, and states are counted down to −12 eV, or −17 for Cs 5p. A shell may have gaps between its marks, so its centre is a mean and needn't be a level. Weight in a distant band can pull a mark far out, and the centre too.", "The U lowers the filled states of the shell that it acts on and raises the empty ones, so these figures depend on its size.", "The shares of the highest filled and the lowest empty state are means over any states that are degenerate with them. Those within 0.3 eV can differ, since a flatter band nearby can outweigh that state.", "The rest of the states lies in shells that aren't named, such as most elements' outer s, or in no orbital, as between the atoms. Most metals' empty p shells aren't projected on, so their neighbours' counts and shares take in part of that weight.", "The empty d shell of Cs isn't projected on, so the other atoms' shares take in part of that weight.", "These states are calculated without spin–orbit coupling, which would split Cs 5p.", "The remaining notes are on the crystal's structure and ground state.", "In our tests on oxides of divalent Mn or Ni, the gap in r²SCAN with a U was mostly too narrow, by up to 1.8 eV.", "r²SCAN+U can choose the wrong magnetic order, or give one to a crystal that really has none."], "structure": {"cell": {"a": 5.584, "b": 17.832, "c": 5.52}, "sites": [["Cs", "4e", 0, 0.3717, 0], ["Mn", "2a", 0, 0, 0.4777], ["V", "4e", 0, 0.1988, 0.4928], ["O", "4c", 0.25, 0.25, 0.3769], ["O", "4e", 0, 0.1104, 0.3913], ["O", "4e", 0, 0.2006, 0.7856], ["Cl", "2a", 0, 0, 0.9203], ["Cl", "2b", 0, 0.5, 0.4769]], "relaxed_in": "r²SCAN+U (U = 1.7 eV on Mn and 1 eV on V)", "starting_structure": "a calculated one from the Materials Project"}, "values": {"filled_shells": {"Cs 5p": {"electrons_per_atom": 6.0, "centre_eV": -6.72, "lower_mark_eV": -6.8, "upper_mark_eV": -6.2}, "Mn 3d": {"electrons_per_atom": 5.1, "centre_eV": -2.41, "lower_mark_eV": -4.1, "upper_mark_eV": -0.5}, "V 3d": {"electrons_per_atom": 2.9, "centre_eV": -4.14, "lower_mark_eV": -5.3, "upper_mark_eV": -2.4}, "O 2p": {"electrons_per_atom": 4.8, "centre_eV": -3.2, "lower_mark_eV": -5.0, "upper_mark_eV": -1.7}, "Cl 3p": {"electrons_per_atom": 5.7, "centre_eV": -1.58, "lower_mark_eV": -3.2, "upper_mark_eV": -0.9}}, "shares_within_0.3_eV_of_the_valence_band_top_percent": {"Mn 3d": 43, "O 2p": 28, "Cl 3p": 21, "V 3d": 3, "the rest": 4}, "shares_within_0.3_eV_of_the_conduction_band_bottom_percent": {"V 3d": 73, "O 2p": 22, "Mn 3d": 1, "the rest": 3}, "shares_of_the_highest_filled_state_percent": {"Mn 3d": 44, "O 2p": 29, "Cl 3p": 20, "V 3d": 3, "the rest": 4}, "shares_of_the_lowest_empty_state_percent": {"V 3d": 74, "O 2p": 21, "the rest": 5}}, "ground_state": {"method": "r²SCAN+U", "program": "our DFT code", "energy_above_hull_meV_per_atom": 4, "magnetic_order": "antiferromagnetic"}, "notes_on_the_results": {"notes": ["The highest energy at which Cs 5p holds most of the states is −6.54 eV, and the next band begins 1.15 eV above that."]}, "run_times": {"this_property": ["Our DFT code, r²SCAN+U single point with density of states (26 atoms, 48 k-points, 448-point k-mesh for the density of states, spin-polarised): 2.6 min on 16 vCPUs (AMD EPYC)."]}}